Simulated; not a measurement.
{"formula": "CaGeO3", "space_group": "P-1", "property": "point defect", "of": {"defect": "O vacancy", "site": ["O", "2i", 0.3617, 0.8837, 0.6165]}, "method": {"name": "HSE06 supercell at one k-point, with the atoms held where r²SCAN left them after a search in PBEsol, and corrected for its size", "program": "VASP 6.6.1, with our DFT code for the band gap and the permittivities, and pydefect 0.10.1 for the correction", "known_error": "Seven anion vacancies' levels were 0.5 eV from measured ones on average."}, "notes": ["Only the nearest neighbours are listed, so longer bonds may be left out.", "The remaining notes are on the crystal's structure and ground state.", "A crystal with this formula and space group has been made, but this one began from another, predicted structure, and needn't have the same arrangement of atoms.", "The gap in r²SCAN is typically 20 to 30% too narrow, by our tests."], "caution": "Some of these results are doubtful; see the notes after them.", "structure": {"cell": {"a": 6.835, "b": 6.846, "c": 9.399, "alpha": 84.84, "beta": 70.65, "gamma": 77.32}, "sites": [["Ca", "2i", 0.0652, 0.4325, 0.1678], ["Ca", "2i", 0.2436, 0.2746, 0.4924], ["Ca", "2i", 0.2821, 0.8932, 0.8681], ["Ge", "2i", 0.1505, 0.9091, 0.2162], ["Ge", "2i", 0.2781, 0.7748, 0.4965], ["Ge", "2i", 0.4786, 0.4427, 0.8093], ["O", "2i", 0.0288, 0.2451, 0.7408], ["O", "2i", 0.0905, 0.1015, 0.0964], ["O", "2i", 0.0947, 0.6247, 0.5651], ["O", "2i", 0.1984, 0.9793, 0.3776], ["O", "2i", 0.2246, 0.5455, 0.9171], ["O", "2i", 0.3617, 0.8837, 0.6165], ["O", "2i", 0.3737, 0.3717, 0.2286], ["O", "2i", 0.4096, 0.7788, 0.104], ["O", "2i", 0.4803, 0.358, 0.634]], "relaxed_in": "r²SCAN", "starting_structure": "a calculated one from the Alexandria database"}, "values": {"host_band_gap_eV": 5.22, "stable_charges": [2, 0], "further_charges_may_be_stable": true, "transition_levels": [{"charges": "+2/0", "above_valence_band_eV": 2.3, "below_conduction_band_eV": 2.93}]}, "ground_state": {"method": "r²SCAN", "program": "our DFT code", "energy_above_hull_meV_per_atom": 21, "magnetic_order": "none"}, "notes_on_the_results": {"notes": ["Charges from +2 to 0 were calculated, in a supercell of 90 atoms whose images lie 10.7 Å apart. There, at one mean-value k-point, away from Γ, VASP relaxed eight defect structures with PBEsol, and then, with r²SCAN, the best at each charge that the defect held. A relaxation stops, often at its first step in the second functional, once it is predicted to gain under 4 meV more in the first or 8 meV in the second, and that gain is counted. One that runs out of steps may have up to 50 meV left. The size correction (after Kumagai and Oba) uses a static permittivity of 8.3 to 14.5 by axis. Of three sites it is on the one that is lowest at a charge of +2, by 0.31 and 1.19 eV in PBEsol. Its other charges were started only there, and on another site its levels may differ. Of the nine sites that O has, only three were calculated.", "VASP then ran HSE06 on three of the defect's structures and on the perfect cell, with the atoms held. Those are the states that were stable in r²SCAN or might become so, and the hybrid hasn't tested any other charge. The valence-band top is the perfect cell's highest level, moved by r²SCAN's step from its k-point to the true top, and the gap of 5.2 eV is HSE06's by our DFT code.", "As the Fermi level rises through the gap, the defect's charge goes from +2 to 0. (+2/0) lies 2.30 eV above the valence-band top and 2.93 eV below the conduction-band bottom. It takes more than one electron at once (negative U), and there the charge +1 lies 0.26 eV higher. No negative state was found to be stable in the gap.", "Counting from the valence-band top, the study from r²SCAN's energies, in the same gap, has (+2/0) at 2.19 eV.", "At a charge of +2, one O atom nearby moves 1.0 Å towards the site, and then has 2 Ge at 1.81 to 1.90 Å and 2 Ca at 2.50 to 2.60 Å. At a charge of 0, its nearest Ge (at first 1.71 Å away) moves about 0.25 Å inwards.", "No run was made at a negative charge, since the search stops where PBEsol shows no level of the defect's own for more electrons, so such a state isn't ruled out.", "HSE06 often makes so wide a gap too narrow, by a few tenths of an eV or, in the widest, by over 2 eV, so levels may lie further from one edge or both than is given, and one just inside the true gap may be missed.", "The remaining notes are on the crystal's structure and ground state.", "The crystal lies 21 meV per atom above another structure of this formula, one from the Materials Project in space group I4_1/a."]}, "run_times": {"this_property": ["Our DFT code, r²SCAN single point (30 atoms, 24 k-points): 34 s on 4 vCPUs (Intel Xeon).", "Our DFT code, HSE06 single point with band energies (30 atoms, 18 k-points, bands at 3 k-points): 4.2 min on 16 vCPUs (Intel Xeon).", "Our DFT code, r²SCAN single point with band energies (30 atoms, 60 k-points, bands at 4 k-points): 9 s on 16 vCPUs (AMD EPYC).", "Our DFT code, r²SCAN DFPT Γ-point phonons, permittivity and Born charges with their ground state (30 atoms, 24 k-points, further k-points of its own for the field's response): 79 s on 16 vCPUs (AMD EPYC).", "pydefect, finite-size charge corrections, 10 runs: 2 to 3 s each on 4 vCPUs, summing to 21 s.", "Its runs, timed or not, include those on the perfect crystal, and the semilocal search for the defect's structures."]}}